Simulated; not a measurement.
{"formula": "YZr2Ni", "space_group": "P4mm", "property": "plasma frequency and Fermi velocity", "method": {"name": "r²SCAN", "program": "The DFT code and BoltzTraP2 26.3.1", "known_error": "In our tests on 28 metals, its plasma frequencies missed the measured ones by 13% in the median and were mostly too high, most of all in the magnets Fe and FeSn, at 1.7 and 2.6 times the measured."}, "notes": ["BoltzTraP2 interpolated the bands from 225 irreducible k-points. The sums over the Fermi surface are at 300 K, without spin–orbit coupling. The plasma frequency is Drude's, unscreened. All electrons are taken to have one mean free path λ, which isn't calculated. Correlations that make electrons heavier are left out."], "values": {"plasma_frequency_eV": 3.51, "rms_fermi_velocity_1e5_m_per_s": 3.84, "resistivity_times_mean_free_path_1e-16_ohm_m2": 15.7, "lowest_plasma_frequency_eV": 2.88, "highest_plasma_frequency_eV": 3.79, "resistivity_times_mean_free_path_along_best_axis_1e-16_ohm_m2": 13.2, "resistivity_times_mean_free_path_along_worst_axis_1e-16_ohm_m2": 25.5}, "structure": {"cell": {"a": 3.249, "c": 8.26}, "sites": [["Y", "1a", 0, 0, 0], ["Zr", "1a", 0, 0, 0.4042], ["Zr", "1b", 0.5, 0.5, 0.6606], ["Ni", "1b", 0.5, 0.5, 0.2348]], "relaxed_in": "r²SCAN", "starting_structure": "a calculated one from the Alexandria database"}, "ground_state": {"method": "r²SCAN", "program": "dft", "energy_above_hull_meV_per_atom": 94, "magnetic_order": "none"}, "notes_on_the_results": {"notes": ["The plasma frequency is 3.79 eV in the ab plane and 2.88 along c, with a root mean square of 3.51. On their own k-mesh, these sums have 0.70 states per eV and atom at the Fermi level.", "The resistivity times λ is 13.2 × 10⁻¹⁶ Ω m² in the ab plane and 25.5 along c, with a harmonic mean of 15.7."]}, "run_times": {"this_property": ["r²SCAN single point with band energies, 3 runs (4 atoms, 486 k-points): from 12 s (bands at 92 k-points) to 20 s (bands at 320 k-points) on 4 vCPUs (AMD EPYC), summing to 48 s.", "BoltzTraP2, band interpolation and Boltzmann transport, 2 runs (4 atoms, 4 bands): 3 s (92 irreducible k-points) and 4 s (225 irreducible k-points) on 4 vCPUs (AMD EPYC).", "Together these used 3.7 vCPU-minutes."]}}